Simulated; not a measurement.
{"formula": "KCaCl3", "space_group": "Cmcm", "property": "effective masses", "method": {"name": "r²SCAN+rVV10 without spin–orbit coupling or phonons, as the bare bands' conductivity masses, averaged over each edge's carriers at 300 K", "program": "The DFT code and BoltzTraP2 26.3.1", "known_error": "We have no test on bands as narrow as its holes', whose masses depend strongly on the functional, and whose real carriers often hop as small polarons, while in our tests the electrons' masses of 12 semiconductors were 8% off HSE06's."}, "notes": ["A carrier's mass is the harmonic mean over directions.", "The distance to the next band is the least at one k-point, among the states within 0.1 eV of the edge.", "A density-of-states mass gives the effective density of states at 300 K, and can lie under the conductivity mass where a band isn't parabolic.", "Coordinates of k are in the reciprocal axes of the conventional cell.", "The remaining notes are on the crystal's structure and ground state.", "The gap of a halide in r²SCAN+rVV10 is typically 25 to 35% too narrow, by our tests."], "structure": {"cell": {"a": 4.028, "b": 13.212, "c": 10.106}, "sites": [["K", "4c", 0, 0.2529, 0.25], ["Ca", "4a", 0, 0, 0], ["Cl", "4c", 0, 0.9298, 0.25], ["Cl", "8f", 0, 0.3651, 0.5556]], "relaxed_in": "r²SCAN+rVV10", "starting_structure": "a calculated one from the Alexandria database"}, "values": {"electron_mass_mₑ": 0.89, "electron_masses_by_direction_mₑ": {"along a": 0.52, "along b": 1.0, "along c": 2.0}, "electron_density_of_states_mass_mₑ": 1.0, "effective_density_of_conduction_states_at_300_K_per_cm3": 2.5e+19, "conduction_bottom_at": "zone-boundary point k = (0, 1, 0)", "distance_to_the_next_conduction_band_eV": 0.12, "hole_mass_mₑ": 3.1, "hole_masses_by_direction_mₑ": {"along c": 2.6, "along b": 3.1, "along a": 3.9}, "hole_density_of_states_mass_mₑ": 2.7, "effective_density_of_valence_states_at_300_K_per_cm3": 1.1e+20, "valence_top_at": "Γ", "distance_to_the_next_valence_band_eV": 0.01}, "ground_state": {"method": "r²SCAN+rVV10", "program": "dft", "energy_above_hull_meV_per_atom": 0, "magnetic_order": "none"}, "run_times": {"this_property": ["r²SCAN+rVV10 single point with band energies, 5 runs (10 atoms, 48 k-points): from 8 s (bands at 249 k-points) to 13 s (bands at 243 k-points) on 16 vCPUs (Intel Xeon), summing to 55 s.", "BoltzTraP2, band interpolation and Boltzmann transport (10 atoms, 8 bands, 502 irreducible k-points): 5 s on 4 vCPUs (AMD EPYC).", "Together these used 15 vCPU-minutes."]}}